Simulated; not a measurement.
{"formula": "Tl4Cu3F10", "space_group": "I4/mmm", "property": "a calculation that gave no result", "of": {"calculation": "magnetocrystalline anisotropy", "settings": {"functional": "r2SCAN", "self-consistent": false}}, "method": {"name": "magnetocrystalline anisotropy, for the crystal as relaxed in r²SCAN+U (U = 3 eV on Cu)", "program": "dft"}, "notes": ["The remaining notes are on the crystal's structure and ground state.", "In our tests on five chlorides and bromides, the gap in r²SCAN with a U was up to 1.5 eV too narrow. We have tested no fluoride, whose gap may be several eV too narrow.", "r²SCAN+U can choose the wrong magnetic order, or give one to a crystal that really has none.", "Where Cu is beyond divalent, the gap and the moments can be false: r²SCAN with a U gave both to LaCuO₃, whose films are paramagnetic metals (Wang et al., arXiv:2504.07369, 2025)."], "caution": "The crystal's structure or ground state is in some doubt; see the notes after the results.", "structure": {"cell": {"a": 4.122, "c": 30.231}, "sites": [["Tl", "4e", 0, 0, 0.2982], ["Tl", "4e", 0, 0, 0.4285], ["Cu", "2a", 0, 0, 0], ["Cu", "4e", 0, 0, 0.136], ["F", "4c", 0, 0.5, 0], ["F", "4e", 0, 0, 0.0718], ["F", "4e", 0, 0, 0.1985], ["F", "8g", 0, 0.5, 0.137]], "relaxed_in": "r²SCAN+U (U = 3 eV on Cu)", "starting_structure": "a calculated one from the Alexandria database"}, "ground_state": {"method": "r²SCAN+U", "program": "dft", "energy_above_hull_meV_per_atom": 31, "magnetic_order": "antiferromagnetic", "kind_of_order_is_decided_in_this_method": false}, "notes_on_the_results": {"notes": ["The anisotropy is not settled, since r²SCAN loses the gap that the crystal has in its ground state; and since the spins' response to spin–orbit coupling could not be solved in second variation. The finest k-mesh has 100 points, with a smearing of 0.1 eV.", "The remaining notes are on the crystal's structure and ground state.", "Another structure of this formula, one from Alexandria in space group I4/mmm too, with much the same sites, lies 7 meV per atom below the crystal.", "The magnetic order is undecided, since a last start reached a state below the one that is given, and no other orders were tried there.", "Relaxed from bonds that are long and short in turn from ion to ion, which the starting structure's symmetry forbids, the crystal reaches a state with parallel spins that lies 155 meV per Cu below the state that is given, with a gap of about 2.0 eV. That shifts atoms by up to 0.22 Å, and the gain includes any tilts or other moves that come with it. So it would distort, and the values are the undistorted crystal's."]}, "run_times": {"this_calculation": ["r²SCAN single point with force-theorem magnetic anisotropy, stopped by an error (34 atoms, 30 k-points, spin-polarised): 2.9 min on 16 vCPUs (Intel Xeon).", "r²SCAN single point, 2 runs (34 atoms, spin-polarised): 49 s (30 k-points) and 86 s (100 k-points) on 16 vCPUs (AMD EPYC).", "pymatgen, Ewald sums of magnetic dipoles: 1 s on 4 vCPUs (AMD EPYC).", "Together these used 82 vCPU-minutes."]}}